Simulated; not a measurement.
{"material": "amorphous La₀.₆Ta₀.₄O₁.₉ on GaAs", "family": "amorphous insulators on silicon, germanium and other cubic channels", "design": {"channel": "GaAs", "host": "La", "guest": "Ta", "share": 0.4, "nitrogen": 0}, "what": "one cell of amorphous La₀.₆Ta₀.₄O₁.₉", "formula": "La19Ta13O61", "method": "Quenched from the melt with the learned potential PET-MAD, which also gave the vibrations, and relaxed with its cell in r²SCAN (our DFT code). The gap with vibrations is from one snapshot, so its difference from the gap at rest is noisy. A gap is at Γ. It passes over one filled level for every 20 anions, and up to as many empty ones that are spread over fewer than ten atoms. The optical permittivity is from r²SCAN in VASP.", "check_against_measurements": {"summary": "This method failed its check, against internal photoemission from one group on 12 channels and photoemission from seven groups on silicon. Between channels, a change in the insulator's conduction edge over the channel's valence edge was 0.68 eV off (root mean square), where 0.5 was allowed and predicting no change gives 0.70. A change of insulator was 0.69 eV off for electrons, against 0.64, and 0.87 for holes, against 0.92. Without silica, both were about twice as far off as predicting no change. Against internal photoemission, the conduction edges of insulators other than silica lay 0.5 eV too low on silicon, on average, and 0.5 eV too high on germanium. Barriers for holes were 0.7 eV too high on average, and Al₂O₃'s and HfO₂'s on silicon 0.9 to 2.3 eV too high. Nine of the alloy channels weren't compared, SiGe among them. The channel's gap, which the barrier for electrons subtracts, is unchecked, as are the density, the permittivity and the bonds.", "properties": {}}, "caveats": ["By our own rule, a cell is partly crystallised if its cations' strongest Bragg peak is over half a perfect crystal's. Glassy ones have 0.15 to 0.4 of it, and some lie between.", "The hybrid's gaps of these glasses can miss those of real films by about 2 eV either way. Silica's is 9.9 eV against a measured 8.9 (Afanas'ev and Stesmans, 2000)."], "quench_ps": 13.8, "partly_crystallised": false, "density_g_cm3": 6.882, "optical_permittivity_zz": 4.071, "gap_ev": {"r2scan": 4.293, "hse06": 5.398, "dielectric_dependent_pbe0": 6.123, "dielectric_dependent_pbe0_with_vibrations": 6.014}, "cations": {"La": {"anions_around": 7.368, "median_bond_angstrom": 2.507}, "Ta": {"anions_around": 5.692, "median_bond_angstrom": 1.978}}, "largest_force_left_ev_angstrom": 0.246, "structure_from_learned_potential": {"lattice_angstrom": [[11.309, 0.0, 0.0], [0.0, 11.309, 0.0], [0.0, 0.0, 11.309]], "sites_fractional": [["La", 0.0279, 0.708, 0.1221], ["O", 0.8656, 0.5416, 0.1708], ["Ta", 0.679, 0.4978, 0.5294], ["La", 0.4329, 0.9723, 0.685], ["O", 0.0411, 0.9305, 0.4034], ["La", 0.4433, 0.7961, 0.9876], ["Ta", 0.4731, 0.0143, 0.2307], ["Ta", 0.1759, 0.8044, 0.8341], ["O", 0.3827, 0.2945, 0.3796], ["La", 0.5836, 0.174, 0.9885], ["O", 0.8854, 0.2515, 0.6077], ["O", 0.2814, 0.6715, 0.473], ["La", 0.2513, 0.1397, 0.8815], ["O", 0.6219, 0.3687, 0.0958], ["O", 0.5728, 0.8384, 0.8277], ["O", 0.7434, 0.2612, 0.8397], ["O", 0.6096, 0.9699, 0.313], ["Ta", 0.6213, 0.7528, 0.684], ["O", 0.8047, 0.8179, 0.3425], ["O", 0.1803, 0.24, 0.4702], ["La", 0.5646, 0.3621, 0.2957], ["O", 0.7535, 0.0649, 0.0321], ["La", 0.7163, 0.0963, 0.5665], ["O", 0.4511, 0.1002, 0.845], ["O", 0.7448, 0.4398, 0.3973], ["O", 0.5219, 0.174, 0.2003], ["O", 0.3821, 0.3973, 0.1307], ["O", 0.7652, 0.7311, 0.7562], ["La", 0.5924, 0.7589, 0.3485], ["Ta", 0.0071, 0.0095, 0.7443], ["O", 0.6303, 0.5842, 0.9716], ["La", 0.4599, 0.3837, 0.6944], ["O", 0.0735, 0.3274, 0.0664], ["La", 0.8003, 0.003, 0.2198], ["O", 0.0469, 0.5022, 0.577], ["O", 0.0588, 0.1026, 0.2228], ["Ta", 0.1149, 0.9932, 0.1114], ["Ta", 0.3421, 0.169, 0.4927], ["O", 0.8599, 0.0371, 0.8163], ["Ta", 0.3381, 0.6681, 0.6359], ["O", 0.6588, 0.3438, 0.625], ["O", 0.3244, 0.2329, 0.6505], ["O", 0.5062, 0.6158, 0.7016], ["O", 0.0652, 0.166, 0.7625], ["O", 0.956, 0.9067, 0.1039], ["O", 0.2865, 0.0136, 0.5365], ["O", 0.3909, 0.5988, 0.0079], ["O", 0.794, 0.5112, 0.666], ["O", 0.8561, 0.6882, 0.9955], ["O", 0.8574, 0.2856, 0.1436], ["Ta", 0.8161, 0.3486, 0.7187], ["La", 0.9586, 0.6282, 0.7325], ["O", 0.6407, 0.9082, 0.6132], ["O", 0.0292, 0.3497, 0.3245], ["Ta", 0.9463, 0.7989, 0.4254], ["O", 0.1735, 0.7096, 0.6828], ["O", 0.3014, 0.5023, 0.6414], ["O", 0.9464, 0.0141, 0.5949], ["O", 0.4456, 0.7911, 0.5716], ["O", 0.2325, 0.3441, 0.8528], ["O", 0.2574, 0.0965, 0.0903], ["O", 0.3351, 0.0704, 0.3228], ["La", 0.131, 0.3424, 0.6737], ["O", 0.3452, 0.7756, 0.7913], ["O", 0.8043, 0.1128, 0.3937], ["O", 0.9504, 0.3989, 0.8069], ["O", 0.4205, 0.846, 0.2642], ["O", 0.6854, 0.7859, 0.123], ["O", 0.0386, 0.6865, 0.3485], ["O", 0.6054, 0.5804, 0.214], ["O", 0.4853, 0.3739, 0.8998], ["O", 0.5228, 0.4737, 0.4866], ["La", 0.2459, 0.2481, 0.2254], ["La", 0.2132, 0.4836, 0.9918], ["O", 0.1176, 0.6599, 0.9173], ["O", 0.1847, 0.9626, 0.7561], ["O", 0.5041, 0.1284, 0.5385], ["La", 0.0017, 0.1456, 0.4333], ["O", 0.9306, 0.7535, 0.5767], ["La", 0.1501, 0.5195, 0.4169], ["La", 0.789, 0.8721, 0.9214], ["Ta", 0.7285, 0.6272, 0.0977], ["La", 0.2525, 0.8664, 0.3899], ["O", 0.0015, 0.8429, 0.8153], ["O", 0.11, 0.5237, 0.1775], ["O", 0.0655, 0.0531, 0.9586], ["O", 0.6725, 0.6702, 0.5264], ["La", 0.9149, 0.2011, 0.9602], ["O", 0.236, 0.8692, 0.9765], ["O", 0.4999, 0.98, 0.0713], ["Ta", 0.969, 0.3995, 0.1812], ["Ta", 0.5059, 0.4686, 0.0295], ["O", 0.1682, 0.8591, 0.1973]]}, "structure_after_r2scan": {"lattice_angstrom": [[11.497, -0.581, 0.327], [-0.581, 10.695, -0.046], [0.327, -0.046, 11.752]], "sites_fractional": [["La", 0.9401, 0.7272, 0.1911], ["O", 0.7875, 0.5048, 0.1769], ["Ta", 0.7291, 0.5373, 0.5221], ["La", 0.4549, 0.9648, 0.6744], ["O", 0.0961, 0.9712, 0.4203], ["La", 0.4253, 0.8032, 0.9537], ["Ta", 0.5053, 0.0037, 0.2092], ["Ta", 0.1648, 0.7766, 0.8204], ["O", 0.4498, 0.2484, 0.3821], ["La", 0.592, 0.184, 0.9649], ["O", 0.8485, 0.1849, 0.6213], ["O", 0.254, 0.6686, 0.4759], ["La", 0.2669, 0.1466, 0.8618], ["O", 0.5936, 0.4204, 0.0581], ["O", 0.5573, 0.824, 0.7997], ["O", 0.7162, 0.2942, 0.8054], ["O", 0.6354, 0.0096, 0.3029], ["Ta", 0.6508, 0.7671, 0.6726], ["O", 0.844, 0.8366, 0.3322], ["O", 0.2258, 0.2165, 0.4274], ["La", 0.5944, 0.3682, 0.274], ["O", 0.7656, 0.1036, 0.0331], ["La", 0.7024, 0.1294, 0.494], ["O", 0.4523, 0.0691, 0.8494], ["O", 0.8422, 0.523, 0.3991], ["O", 0.5145, 0.1816, 0.1583], ["O", 0.3416, 0.4084, 0.1187], ["O", 0.7777, 0.7828, 0.7619], ["La", 0.6211, 0.7689, 0.3437], ["Ta", 0.0196, 0.9991, 0.7514], ["O", 0.5515, 0.6353, 0.998], ["La", 0.5164, 0.3719, 0.6789], ["O", 0.942, 0.2948, 0.1327], ["La", 0.8569, 0.0707, 0.2214], ["O", 0.0179, 0.3768, 0.6039], ["O", 0.0788, 0.0978, 0.192], ["Ta", 0.1175, 0.983, 0.0784], ["Ta", 0.3563, 0.1726, 0.5054], ["O", 0.8785, 0.0305, 0.8348], ["Ta", 0.3251, 0.6624, 0.6155], ["O", 0.7069, 0.3518, 0.5815], ["O", 0.3163, 0.248, 0.6516], ["O", 0.6265, 0.5798, 0.6778], ["O", 0.0806, 0.171, 0.7337], ["O", 0.9409, 0.9204, 0.0832], ["O", 0.3369, 0.9977, 0.5114], ["O", 0.335, 0.584, 0.9573], ["O", 0.8526, 0.5196, 0.6382], ["O", 0.8065, 0.6569, 0.9844], ["O", 0.7693, 0.2729, 0.3085], ["Ta", 0.8362, 0.3395, 0.6895], ["La", 0.9002, 0.6232, 0.8113], ["O", 0.6469, 0.9323, 0.5979], ["O", 0.0047, 0.3497, 0.3644], ["Ta", 0.9553, 0.8688, 0.4542], ["O", 0.1539, 0.6388, 0.6881], ["O", 0.3512, 0.5022, 0.6519], ["O", 0.9692, 0.9738, 0.6064], ["O", 0.475, 0.7463, 0.5784], ["O", 0.1508, 0.3311, 0.9252], ["O", 0.2664, 0.089, 0.0557], ["O", 0.3502, 0.0313, 0.2679], ["La", 0.1528, 0.4014, 0.7359], ["O", 0.3294, 0.7715, 0.7567], ["O", 0.8782, 0.0527, 0.4174], ["O", 0.938, 0.3948, 0.8174], ["O", 0.453, 0.8326, 0.2585], ["O", 0.714, 0.7728, 0.1502], ["O", 0.0421, 0.7441, 0.363], ["O", 0.5776, 0.5852, 0.2365], ["O", 0.4439, 0.3521, 0.8826], ["O", 0.591, 0.4818, 0.457], ["La", 0.2806, 0.2121, 0.2253], ["La", 0.1526, 0.4969, 0.0471], ["O", 0.0907, 0.6284, 0.9084], ["O", 0.186, 0.9491, 0.7426], ["O", 0.5136, 0.1664, 0.5843], ["La", 0.0316, 0.1792, 0.5016], ["O", 0.9527, 0.7405, 0.5632], ["La", 0.0363, 0.5713, 0.4919], ["La", 0.7693, 0.8895, 0.9583], ["Ta", 0.6796, 0.6011, 0.0988], ["La", 0.2424, 0.8515, 0.349], ["O", 0.0053, 0.8229, 0.8191], ["O", 0.0239, 0.5345, 0.2016], ["O", 0.0809, 0.0522, 0.9306], ["O", 0.7185, 0.7158, 0.5145], ["La", 0.9406, 0.2161, 0.9399], ["O", 0.2256, 0.8531, 0.9511], ["O", 0.5448, 0.9568, 0.0556], ["Ta", 0.9046, 0.3978, 0.258], ["Ta", 0.446, 0.4723, 0.9999], ["O", 0.1429, 0.8399, 0.1641]]}, "run_times": ["r²SCAN and HSE06 on the channel's crystal in our DFT code (8 atoms): 46 s on 16 vCPUs (Intel Xeon).", "melt, quench and vibrations of the glass with PET-MAD, 6 runs (93 atoms): 707 to 1,874 s each on 4 vCPUs (AMD EPYC, Intel Xeon).", "r²SCAN relaxation of the glass in our DFT code, 6 runs (93 atoms): 169 to 746 s each on 16 vCPUs (AMD EPYC, Intel Xeon).", "levels of the glass in our DFT code, once with HSE06 and twice with dielectric-dependent PBE0, 6 runs (93 atoms): 213 to 417 s each on 16 vCPUs (AMD EPYC, Intel Xeon).", "melt and quench of the insulator on the channel with PET-MAD, 10 runs (216 atoms): 436 to 1,145 s each on 16 vCPUs (AMD EPYC, Intel Xeon).", "r²SCAN relaxation of the stack in our DFT code, 10 runs (216 atoms): 222 to 1,142 s each on 16 vCPUs (AMD EPYC, Intel Xeon)."]}